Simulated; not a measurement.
{"formula": "V4W5Mo", "space_group": "C2/m", "property": "Bader charges", "method": {"name": "r²SCAN, with Bader's analysis of the density", "program": "our DFT code", "known_error": "In our tests on over 100 crystals, our DFT code's and VASP's mean charges of an element differed by 0.01 e in the median, and by about 0.3 e at most, in perchlorates, where our DFT code's match a calculation with all the electrons."}, "notes": ["Sites are numbered by element in the order of the structure's list, and are given only where an element's atoms differ by 0.05 e or more.", "A Bader charge is not an oxidation state: in a salt it's usually smaller, and in an alloy it also counts how the atoms share the space.", "Our own script averages the atoms' charges, and gives any maximum of the density on a bond between two like atoms of a non-metal or metalloid to those atoms.", "Electrons between the atoms, as in an electride, count as an atom's unless the density has a maximum there.", "The values leave out spin–orbit coupling."], "structure": {"cell": {"a": 12.698, "b": 4.42, "c": 5.323, "beta": 97.38}, "sites": [["V", "4i", 0.2014, 0, 0.9017], ["V", "4i", 0.4002, 0, 0.3003], ["W", "2a", 0, 0, 0], ["W", "4i", 0.2011, 0, 0.3997], ["W", "4i", 0.3988, 0, 0.8035], ["Mo", "2c", 0, 0, 0.5]], "relaxed_in": "r²SCAN", "starting_structure": "a calculated one from the Alexandria database"}, "values": {"mean_charges_e": {"V": 0.69, "W": -0.51, "Mo": -0.25}, "charges_of_unlike_sites_e": {"V1": 0.66, "V2": 0.73, "W1": -0.42, "W2": -0.52, "W3": -0.54}, "mean_basin_volumes_Å3": {"V": 10.9, "W": 17.7, "Mo": 16.3}}, "ground_state": {"method": "r²SCAN", "program": "our DFT code", "energy_above_hull_meV_per_atom": 18, "magnetic_order": "none"}, "run_times": {"this_property": ["Our DFT code, r²SCAN single point with Bader charges (10 atoms, 672 k-points): 25 s on 16 vCPUs (AMD EPYC)."]}}